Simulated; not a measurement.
{"formula": "MnP2", "space_group": "Pnnm", "property": "altermagnetism and spin splitting", "method": {"name": "r²SCAN", "program": "our DFT code", "known_error": "Its classing of a given order agreed with a second analysis for all 137 antiferromagnets in our tests, so it is as sure as the calculated order and structure."}, "notes": ["The remaining notes are on the crystal's structure and ground state.", "r²SCAN can give a metal moments that are too large, or that the real one lacks, and can choose the wrong order."], "caution": "The crystal's structure or ground state is in some doubt; see the notes after the results.", "values": {"is_altermagnet": false, "largest_spin_moment_within_a_sphere_μB": 1.68, "best_other_order_less_best_altermagnet_meV_per_magnetic_atom": -44}, "structure": {"cell": {"a": 5.079, "b": 5.846, "c": 2.743}, "sites": [["Mn", "2a", 0, 0, 0], ["P", "4g", 0.167, 0.3747, 0]], "relaxed_in": "r²SCAN", "starting_structure": "a calculated one from the Materials Project"}, "ground_state": {"method": "r²SCAN", "program": "our DFT code", "energy_above_hull_meV_per_atom": 46, "magnetic_order": "antiferromagnetic"}, "repeats": [{"of": "an analysis of altermagnetism", "report": ["VASP calculated it again in r²SCAN, from its magnetic order and with no atom moved. The largest moment in an atom's sphere is 1.69 μB, where it was 1.68.", "Spin symmetry: it isn't an altermagnet, since a translation takes one spin's atoms to the other's, which makes the two spins' bands the same at every k-point. VASP made no search of its own for magnetic orders. It recalculated the best order that isn't an altermagnet and the ground state's best order that is one. Against the best order that isn't an altermagnet, that rival lies 46 meV per Mn higher. That compares the best order of each sort on the structure and k-points of the search's rougher runs, and so leaves out what each gains by relaxing."], "run_times": {"this_calculation": ["VASP, r²SCAN single point (12 atoms, 30 k-points, spin-polarised, light settings): 3.8 min on 4 vCPUs (AMD EPYC).", "VASP, r²SCAN single point, 5 runs (spin-polarised): from 1.8 min (6 atoms, 550 k-points) to 7.5 min (12 atoms, 294 k-points) on 16 vCPUs, summing to 21 min.", "Together these used 5.9 vCPU-hours."]}}], "notes_on_the_results": {"notes": ["In the calculated order, spins are opposed in all of the Mn–Mn pairs at 2.74 Å. The real crystal's pattern can be another.", "It isn't an altermagnet, since a translation takes one spin's atoms to the other's, which makes the two spins' bands the same at every k-point. Of the orders that were searched, the best altermagnet lies 44 meV per Mn higher. That compares the best order of each sort on the structure and k-points of the search's rougher runs, and so leaves out what each gains by relaxing.", "The remaining notes are on the crystal's structure and ground state.", "Learned potentials relaxed some other structures of this formula and put them higher, and DFT didn't calculate them, so one may still be lower.", "In its magnetic order, a distortion strains the crystal by up to 0.4% and shifts atoms by up to 0.01 Å, which is averaged out in the structure that is given."]}}